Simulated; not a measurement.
{"title": "A matched pair for the selective deposition of Mo: MoCl₅, with thiophene as the inhibitor, on TiN(100) and on Al₂O₃", "precursor": "MoCl₅ [molybdenum pentachloride]", "inhibitor": "thiophene", "co-reactant": "H₂ [hydrogen]", "series": ["Selective deposition: MoCl₅ [molybdenum pentachloride], after each inhibitor, on two surfaces. The first is bare TiN(100), and the second is amorphous Al₂O₃ with 7.2 OH per nm²"], "method": "Plane-wave PAW DFT, on periodic slabs. Learned potentials quenched any glass and proposed the poses and paths, and r²SCAN+rVV10 refined the lowest, so it gives the structures, bond lengths and charges. The other functionals' energies are single points on those structures, with hybrids only where the slab has a gap. A lower pose or path may exist, and only a few sorts of first reaction were searched. On a layer those were up to three sorts at what is left of the surface, and one attack on the inhibitor.", "known_errors": "Such calculations failed our test of whether they predict a measured selectivity. A kinetic rule, which we fixed beforehand, turned their energies into a call of growth on one surface, on the other, or with no selectivity. It was right for 22 of 50 published cases (44%), where always saying “no selectivity” is right for 25. Of the 25 selective cases it got 6 and had 3 backwards, and it called 9 of the other 25 selective. Where all the functionals agreed it was right for 19 of 38. On 24 further cases it got 11, as does that same guess. This tests the slabs, the energies and that rule together, and says nothing of any one energy's accuracy. The simpler comparisons of rates that are given here weren't tested themselves, and neither they nor the methods' agreement should be read as a forecast of whether or where a film grows. Each surface is one small, ideal patch, which is taken to stay as it is. A rate is that of the most reactive site that was found, however scarce, so a face with few such sites can seem as reactive as one with many. Steps, grain boundaries, dirt, later reactions, the precursor's decomposition in the gas and the growth of nuclei are left out, so a ratio of first steps' rates isn't a film's selectivity. This method's transition states missed our check against measurements: r²SCAN+rVV10 put 18 of 19, mostly of small molecules on silicon and metals, lower against the gas than experiments do, and was off by 0.38 eV on average (76% of their mean size, or 3.7 decades in a rate at 250 °C), and rev-vdW-DF2 by 0.30 eV (59%). A second check judged r²SCAN+rVV10's mean errors by pass marks that we fixed beforehand. Its measurements are mostly of small molecules, and its desorptions mostly of weakly bound ones, near 200 K. The 55 free-energy barriers to desorption from metals were 22% off, mostly too high, which passes, but is no better than guessing one value for all (rev-vdW-DF2 was 30% off, mostly too low, and misses). Without Au and Ag r²SCAN+rVV10's error is 32%, which would miss. The 31 on bare oxides and graphite were 18% off, which passes (rev-vdW-DF2 was 29% off, and misses). The 20 prefactors of desorption were 1.5 decades off, mostly too high, which only just passes, but is no better than guessing one value for all. The 16 free-energy barriers to a first reaction on metals were 26% off, mostly too low, which misses (rev-vdW-DF2 was 26% off, mostly too low, and misses). The 14 free-energy barriers to a layer's decomposition on metals were 51% off, mostly too high, which misses, and is no better than guessing one value for all (rev-vdW-DF2 was 50% off, and misses). The worst was four times too high, in a perfect layer that left its fragments no free site, and 3 more layers gave no value. The 10 chances that a precursor reacts at a collision were 4.2 decades off, too high in 8, which misses, and is no better than guessing one value for all (rev-vdW-DF2 was 4.0 decades off, too high in 8, and misses). About half of those references are our estimates from the dose that saturates a face, whereas the calculation is for its best site. The 12 chances that H₂ or CH₄ reacts at a collision with a metal were 1.6 decades off, too high in 12, which passes (rev-vdW-DF2 was 1.0 decades off, too high in 10, and passes). The 43 full layers' densities were 27% off, which misses. On metals the outcome was right for 42 of 43 molecules that react on heating, and 18 of 27 that leave whole, which misses. Another 5 of its slowest cases hadn't ended. No rate was checked for a precursor of Mo, Ru or Hf, on a native oxide, or for any precursor on a layer. The Al₂O₃ slab isn't in its lowest form. The values here count from the slab as it was prepared, unless they say otherwise.", "definitions": "Energies are electronic ones, in eV, with no zero-point term. A binding energy, a top and a reaction energy count from the surface and the molecule apart, and are negative where they lie lower. A reaction's top is its highest saddle, or what stands in for one, and its products may lie higher still. Its barrier is that top above the whole molecule's bound state, as it's given. No barrier was searched between that state and the gas or a path's start, so the desorption barrier is taken as the binding's size. A reaction's values are those of the site where its path was followed, and its product may lie lower at another. A table of the fastest reaction's rates takes each method's own fastest at each temperature. But on a layer each reaction's way in from the gas was followed too, and gives the top where it's the harder step. A layer's loss counts from the intact layer, with any co-reactant apart. It's that of one of the better-held molecules, so a weaker one may go sooner, and the last ones later. A method that has no value for it is given r²SCAN+rVV10's in the fates. Those and the uptakes are a freshly dosed layer's, before any co-reactant. A star marks what is bound to the surface, and ·H a molecule or ligand that has taken up a hydrogen.", "rates": {"about": "Rates are by transition-state theory, from each named method's energies on r²SCAN+rVV10's structures, with a value for each temperature. The spread is the range of the methods' logarithms. rev-vdW-DF2 and optB88-vdW are close kin, so their agreement shows little. Gases are ideal, with their translation, rigid rotation, symmetry number and spin. Calculated vibrations are r²SCAN+rVV10's harmonic ones, of the whole molecule and of the surface's light atoms that it engages. A small imaginary one counts as real, and any under 50 cm⁻¹ is raised to that. Vibrations from the clean face are r²SCAN+rVV10's harmonic ones for the same sort of state without the inhibitor, so they leave out any entropy that crowding takes. Estimated vibrations come from a rule of ours, which turns a gas's rigid motions into soft vibrations and is fitted to calculated ones, so their prefactors are only typical ones. On 919 calculated states, most of them outside that fit, it misses the free energy's thermal part by 12% on average (about 13-fold in a rate at 280 °C), and by far more with bulky ligands, so it's shifted to match a like calculated state where there is one. Every site is taken to cover 0.2 nm², to match the calculated one, to ignore its neighbours and to trap each molecule that strikes it while it's empty. Desorption follows from that by detailed balance. “At once” marks a constant over kT/h, about 10¹³ s⁻¹, where this theory fails and no spread is given. A reaction's rate is how fast an unreacted site is converted for good, if that were its only reaction. A product can fall back until its by-product leaves, or until a further step uses it up, which is assumed to take a second. Only the time that a site spends unreacted is counted, so a rate can exceed that step's. A layer's group that leaves as a molecule counts as lost only once it's in the gas. An H atom that splits off an arriving molecule on a metal is assumed not to return. The rate includes the wait for a molecule, so it can't exceed the collisions, and methods that all reach that limit may still differ on the barrier. Tunnelling, other conformers and a weakly bound molecule's free gliding are left out, so the spread isn't the whole error. These are single steps on an ideal face, and not rates of growth.", "celsius": [250, 400, 550], "pressures_Pa": {"precursor": 10, "inhibitor": 100, "co-reactant": 100}}, "surfaces": {"TiN(100)": {"is": "bare TiN(100)", "work_function_eV": {"r²SCAN+rVV10": 2.79}}, "Al₂O₃": {"is": "amorphous Al₂O₃ with 7.2 OH per nm²", "note": "This is one patch of 1.1 nm² of one glass, whose sites differ from each other and from other patches'.", "its_form_here": "These are the values of another form of the surface, 0.15 eV below the prepared one in r²SCAN+rVV10, to which it relaxed once a molecule was taken off.", "slab's_band_edges_from_the_vacuum_eV": {"r²SCAN+rVV10": {"highest_filled": -6.02, "lowest_empty": -1.62}, "HSE06-D3(BJ)": {"highest_filled": -6.81, "lowest_empty": -1.44}}}}, "precursor_on_the_clean_surfaces": {"TiN(100)": {"cell": "1.16 nm², 104 atoms before the gas, 3×3 k-points and 510 eV", "whole_molecule": {"held_by": "4 bonds between its Cl and the face's Ti and 1 bond between its Mo and the face's N", "shortest_distances_Å": {"its Cl to the face's Ti": 2.42, "its Mo to the face's N": 2.23}, "its_most_stretched_bond": "Mo–Cl, by 10%", "bader_charge_of_the_bound_molecule_e": -1.43, "binding_energy_eV": {"r²SCAN+rVV10": -6.57, "rev-vdW-DF2": -5.69, "optB88-vdW": -5.89, "spread": "0.88 eV (13%)"}, "vibrations": "calculated", "desorption": {"log10_prefactor_per_second_at_400_C": 18.9, "log10_rate_constant_per_second": {"r²SCAN+rVV10": [-43.1, -29.3, -20.5], "rev-vdW-DF2": [-34.6, -22.7, -15.1], "optB88-vdW": [-36.6, -24.2, -16.4], "spread": [8.5, 6.6, 5.4]}}}, "fastest_reaction_by_r²SCAN+rVV10_at_400_C": {"equation": "MoCl₅ → MoCl₄* + Cl*", "doubts": ["Some of these results are doubtful; see the notes after them."], "sort": "scission of its Mo–Cl bond", "lengths_at_its_top_Å": {"Mo–Cl, parting": 3.46}, "bader_charge_of_the_gas's_atoms_at_its_end_e": -1.78, "top_eV": {"r²SCAN+rVV10": -5.63, "rev-vdW-DF2": -4.83, "optB88-vdW": -5.07, "spread": "0.80 eV (14%)"}, "reaction_energy_eV": {"r²SCAN+rVV10": -6.79, "rev-vdW-DF2": -5.97, "optB88-vdW": -6.19, "spread": "0.82 eV (12%)"}, "vibrations": "calculated", "log10_prefactor_per_second_at_400_C": 12.8, "notes_on_the_results": {"doubts": ["By r²SCAN+rVV10 at 400 °C its product mostly falls back, so its rate rests on the assumed further step, and would be higher if that is quicker."]}}}}, "inhibitor_on_the_clean_surfaces": {"TiN(100)": {"cell": "1.16 nm², 104 atoms before the gas, 3×3 k-points and 510 eV", "whole_molecule": {"held_by": "2 bonds between its C and the face's Ti and 1 bond between its S and the face's Ti", "shortest_distances_Å": {"its C to the face's Ti": 2.27, "its S to the face's Ti": 2.57}, "its_most_stretched_bond": "C–S, by 8%", "bader_charge_of_the_bound_molecule_e": -1.03, "binding_energy_eV": {"r²SCAN+rVV10": -1.3, "rev-vdW-DF2": -0.91, "optB88-vdW": -1.06, "spread": "0.39 eV (30%)"}, "vibrations": "calculated", "desorption": {"log10_prefactor_per_second_at_400_C": 17.9, "log10_rate_constant_per_second": {"r²SCAN+rVV10": [6.2, 8.8, 10.4], "rev-vdW-DF2": [9.9, 11.7, 12.8], "optB88-vdW": [8.4, 10.5, 11.8], "spread": [3.7, 2.9, 2.4]}}}, "fastest_reaction_by_r²SCAN+rVV10_at_400_C": {"equation": "thiophene → C₄H₃S* + H*, by C–H scission, on the face's metal atoms", "doubts": ["Some of these results are doubtful; see the notes after them."], "sort": "scission of one of its C–H bonds on the face's metal atoms", "lengths_at_its_top_Å": {"C–H, parting": 1.69}, "bader_charge_of_the_gas's_atoms_at_its_end_e": -1.15, "barrier_eV": {"r²SCAN+rVV10": 1.83, "rev-vdW-DF2": 1.71, "optB88-vdW": 1.72, "spread": "0.12 eV (7%)"}, "top_eV": {"r²SCAN+rVV10": 0.54, "rev-vdW-DF2": 0.8, "optB88-vdW": 0.66, "spread": "0.26 eV (48%)"}, "reaction_energy_eV": {"r²SCAN+rVV10": -0.33, "rev-vdW-DF2": 0.04, "optB88-vdW": -0.17, "spread": "0.37 eV (112%)"}, "vibrations": "calculated", "log10_prefactor_per_second_at_400_C": 14.8, "notes_on_the_results": {"doubts": ["By r²SCAN+rVV10 at 400 °C its H could return within a second, so its rate holds only if that H is carried off."]}}, "log10_rate_of_the_fastest_reaction_per_site_per_second": {"r²SCAN+rVV10": [-2.6, -1.6, -0.9], "rev-vdW-DF2": [-5.1, -3.5, -2.5], "optB88-vdW": [-3.7, -2.5, -1.6], "spread": [2.5, 1.9, 1.6]}, "other_reactions": [{"equation": "thiophene → C₄H₄S*, with its ring open", "r²SCAN+rVV10": {"top_eV": -0.38, "reaction_energy_eV": -0.92}, "notes_on_the_results": {"doubts": ["At 400 °C its product mostly falls back."]}}, {"equation": "thiophene → C₄H₃S* + H*, by C–H scission, with the H going to the face's N", "r²SCAN+rVV10": {"top_eV": 0.39, "reaction_energy_eV": 0.07}, "notes_on_the_results": {"doubts": ["At 400 °C its product mostly falls back."]}}]}, "Al₂O₃": {"cell": "1.11 nm², 111 atoms before the gas, 1×1 k-points and 540 eV", "doubts": ["Some of these results are doubtful; see the notes after them."], "whole_molecule": {"held_by": "no bond or hydrogen bond, going by distances", "shortest_distances_Å": {"its C to the face's H": 2.24}, "bader_charge_of_the_bound_molecule_e": 0.03, "binding_energy_eV": {"r²SCAN+rVV10": -0.73, "rev-vdW-DF2": -0.65, "optB88-vdW": -0.8, "HSE06-D3(BJ)": -0.89, "ωB97M-V": -0.77, "spread": "0.24 eV (33%)"}, "vibrations": "calculated", "desorption": {"log10_prefactor_per_second_at_400_C": 15.7, "log10_rate_constant_per_second": {"r²SCAN+rVV10": [10.1, 11.4, 12.1], "rev-vdW-DF2": [10.9, 12.0, 12.7], "optB88-vdW": [9.4, 10.8, 11.7], "HSE06-D3(BJ)": [8.6, 10.2, 11.2], "ωB97M-V": [9.8, 11.1, 11.9], "spread": [2.3, 1.8, 1.5]}}}, "reactions": "None was found, of the sorts that are searched.", "notes_on_the_results": {"doubts": ["One of the face's protons moved to, or well towards, another atom under the bound molecule. The binding includes that, and no barrier to it was searched for."]}}}, "inhibitor_layers": {"TiN(100)": {"form": "a layer of C₄H₃S from thiophene, held by C–Ti and S–Ti bonds (thiophene → C₄H₃S* + ½ H₂)", "doubts": ["Some of these results are doubtful; see the notes after them."], "molecules_in_the_cell": 7, "molecules_per_nm2": 3.9, "height_Å": 5.1, "bonds_to_the_face": {"S–Ti": {"for_each_molecule": 0.9, "mean_Å": 2.83}, "C–Ti": {"for_each_molecule": 1.0, "mean_Å": 2.15}}, "share_of_the_face_hidden_from_above": 0.89, "widest_opening_from_above_Å": 2.0, "widest_opening_with_one_missing_Å": 3.9, "energy_of_adding_the_first_eV": {"r²SCAN+rVV10": -0.48, "rev-vdW-DF2": -0.26, "optB88-vdW": -0.39, "spread": "0.22 eV (46%)"}, "loss_by_H₂": {"equation": "C₄H₃S* + H₂ → thiophene + H*", "top_eV": {"r²SCAN+rVV10": 0.41, "rev-vdW-DF2": 0.43, "optB88-vdW": 0.5, "spread": "0.09 eV (22%)"}, "reaction_energy_with_the_by_product_in_the_gas_eV": {"r²SCAN+rVV10": 0.75, "rev-vdW-DF2": 0.7, "optB88-vdW": 0.85, "spread": "0.15 eV (20%)"}, "vibrations": "calculated", "log10_rate_per_molecule_per_second": {"r²SCAN+rVV10": [-1.0, -0.1, 0.5], "rev-vdW-DF2": [-1.2, -0.2, 0.4], "optB88-vdW": [-1.8, -0.7, 0.0], "spread": [0.8, 0.6, 0.5]}}, "notes_on_the_results": {"doubts": ["By r²SCAN+rVV10 this form wouldn't be taken up in 100 s at 100 Pa and then stay for a second, between 100 and 300 °C, so the layer may not form.", "The program warned of the cell with 6 molecules (density in vacuum).", "The program warned of the cell with 7 molecules (density in vacuum).", "The program warned of the cell with 8 molecules (density in vacuum).", "The program warned of the layer with a hole (density in vacuum)."]}}, "Al₂O₃": {"no_layer": "No layer was built, since by r²SCAN+rVV10 the whole molecule leaves within a second even at 100 °C, and no reaction that was found would leave a lasting product within an hour at 1 kPa and up to 400 °C."}}, "precursor_on_a_full_layer": {"TiN(100)": {"note": "These take the layer as given, though r²SCAN+rVV10 doesn't show it to stay at 250 or 550 °C.", "cell": "1.78 nm², with 216 atoms in the slab and its layer, 2×2 k-points and a cutoff of 510 eV", "not_searched": ["The products of an attack at the S that anchors the inhibitor, with a ligand going to the face's Ti didn't keep their bonds as DFT relaxed them."], "whole_molecule": {"held_by": "bonding of its Cl to the face's Ti and bonding of its Mo to an inhibitor's S", "shortest_distances_Å": {"its Mo to an inhibitor's S": 2.6, "its Cl to the face's Ti": 2.4}, "height_of_its_Mo_above_the_undisturbed_layer's_highest_heavy_atom_Å": -0.5, "bader_charge_of_the_bound_molecule_e": -1.29, "binding_energy_eV": {"r²SCAN+rVV10": -2.95, "rev-vdW-DF2": -2.12, "optB88-vdW": -2.46, "spread": "0.83 eV (28%)"}, "vibrations": "estimated", "desorption": {"log10_prefactor_per_second_at_400_C": 18.7, "log10_rate_constant_per_second": {"r²SCAN+rVV10": [-8.3, -2.2, 1.6], "rev-vdW-DF2": [-0.3, 3.9, 6.6], "optB88-vdW": [-3.6, 1.4, 4.6], "spread": [8.0, 6.1, 5.0]}}}, "fastest_reaction_by_r²SCAN+rVV10_at_400_C": {"equation": "MoCl₅ → MoCl₄* + Cl*", "doubts": ["Some of these results are doubtful; see the notes after them."], "sort": "scission of its Mo–Cl bond", "reaction_energy_eV": {"r²SCAN+rVV10": -1.96, "rev-vdW-DF2": -1.4, "optB88-vdW": -1.68, "spread": "0.56 eV (29%)"}, "vibrations": "from the clean face and estimated", "notes_on_the_results": {"doubts": ["Its energy rises all the way to its products, with no transition state. By r²SCAN+rVV10 at 400 °C its product mostly falls back, so its rate rests on the assumed further step, and would be higher if that is quicker."]}}, "log10_rate_of_the_fastest_reaction_per_site_per_second": {"r²SCAN+rVV10": [-9.6, -7.4, -6.1], "rev-vdW-DF2": [-7.0, -5.6, -7.0], "optB88-vdW": [-7.5, -5.8, -5.4], "spread": [2.6, 1.8, 1.6]}}}, "precursor_on_a_layer_with_one_molecule_missing": {"TiN(100)": {"note": "These take the layer as given, though r²SCAN+rVV10 doesn't show it to stay at 250 or 550 °C.", "cell": "1.78 nm², with 208 atoms in the slab and its layer, 2×2 k-points and a cutoff of 510 eV", "not_searched": ["No further reaction was searched, since in the learned potential the precursor reacts freely with the face itself."], "whole_molecule": {"held_by": "bonding of its Mo to an inhibitor's C and bonding of its Cl to the face's Ti", "shortest_distances_Å": {"its Cl to the face's Ti": 2.39, "its Mo to an inhibitor's C": 2.14}, "height_of_its_Mo_above_the_undisturbed_layer's_highest_heavy_atom_Å": -0.9, "bader_charge_of_the_bound_molecule_e": -1.1, "binding_energy_eV": {"r²SCAN+rVV10": -3.98, "rev-vdW-DF2": -3.25, "optB88-vdW": -3.58, "spread": "0.73 eV (18%)"}, "vibrations": "estimated", "desorption": {"log10_prefactor_per_second_at_400_C": 19.3, "log10_rate_constant_per_second": {"r²SCAN+rVV10": [-18.3, -9.9, -4.6], "rev-vdW-DF2": [-11.2, -4.4, -0.1], "optB88-vdW": [-14.4, -6.9, -2.1], "spread": [7.1, 5.5, 4.5]}}}, "fastest_reaction_by_r²SCAN+rVV10_at_400_C": {"equation": "MoCl₅ → MoCl₄* + Cl*", "doubts": ["Some of these results are doubtful; see the notes after them."], "sort": "scission of its Mo–Cl bond", "lengths_at_its_top_Å": {"Mo–Cl, parting": 3.35}, "barrier_eV": {"r²SCAN+rVV10": 0.26, "rev-vdW-DF2": 0.4, "optB88-vdW": 0.38, "spread": "0.14 eV (54%)"}, "top_eV": {"r²SCAN+rVV10": -3.72, "rev-vdW-DF2": -2.85, "optB88-vdW": -3.2, "spread": "0.87 eV (23%)"}, "reaction_energy_eV": {"r²SCAN+rVV10": -4.42, "rev-vdW-DF2": -3.45, "optB88-vdW": -3.8, "spread": "0.97 eV (22%)"}, "vibrations": "from the clean face and estimated", "log10_prefactor_per_second_at_400_C": 13.2, "notes_on_the_results": {"doubts": ["By r²SCAN+rVV10 at 400 °C its product mostly falls back, so its rate rests on the assumed further step, and would be higher if that is quicker."]}}, "log10_rate_of_the_fastest_reaction_per_site_per_second": {"r²SCAN+rVV10": [3.9, 3.3, 2.8], "rev-vdW-DF2": [1.9, 1.6, 1.4], "optB88-vdW": [2.1, 1.8, 1.6], "spread": [2.0, 1.7, 1.4]}}}, "comparison": {"about": "These are calculated steps on ideal slabs, and no forecast of whether or where a film grows, even where the methods agree. A rule that we built on such steps called 22 of 50 published cases of selective deposition rightly (44%), where always saying “no selectivity” gets 25. What follows comes from the same states as the rates above. The precursor's uptake is how often an empty site gains it for at least a second. Where the bound molecule stays that long, every collision is assumed to count, less any that a calculated saddle before that state turns back. Otherwise it's the collisions times the chance of its likeliest reaction that leaves its central atom there. It has a range where a product can fall back or carry that atom off, or where the whole molecule, if it ignored its neighbours, would fill most sites but leaves within a second, as the further step that uses that state up takes a second or no time. Where r²SCAN+rVV10 has a by-product leave within that second, its calculated exit is the further step, and gives no range. By our own criterion the inhibitor stays where a lone molecule takes the layer's form within 100 s at 100 Pa, and then can't return to the gas within a second. A form that loses an H to a metal, or an acidic one to a bare metallic nitride's N or a metal's adsorbed O (whose hop to the metal is assumed), stays instead unless it's over 0.2 eV uphill in free energy, with that H adsorbed or gone as H₂ at 0.1 Pa, and always where we lack the H's energy. The layer is then taken to be complete, unless heat removes one of its molecules, or takes one over the top of a scission on a metal (other than a β hydrogen's), within a second, which may only thin it, and the precursor then has no rate. Nor has it where a form that wouldn't last crosses such a top, or loses one of two fragments other than H, sooner than it returns to the gas. Otherwise, where no form stays the surface is taken to be clean, though a few molecules may still break there, and where only another form does, whose layer wasn't calculated, the precursor has no rate. A layer is full by our own cut-off on what a further molecule gains, and a missing molecule's site is as it was before the inhibitor came. Further bonds, cross-links and reactions of a molecule's leftover ligands are left out, and only a few sorts of loss were searched. A form that has given off a by-product is assumed not to return, though on a hydroxylated oxide it might, by taking a neighbouring OH's proton.", "the_inhibitor's_fate": {"TiN(100)": {"note": "These leave out its decomposition, which has no calculated rate.", "r²SCAN+rVV10": ["reacts too slowly to stay", "stays only if its by-product can't return", "doesn't stay"], "rev-vdW-DF2": ["reacts too slowly to stay", "doesn't stay", "doesn't stay"], "optB88-vdW": ["reacts too slowly to stay", "reacts too slowly to stay", "doesn't stay"]}, "Al₂O₃": {"r²SCAN+rVV10": ["doesn't stay", "doesn't stay", "doesn't stay"], "rev-vdW-DF2": ["doesn't stay", "doesn't stay", "doesn't stay"], "optB88-vdW": ["doesn't stay", "doesn't stay", "doesn't stay"], "HSE06-D3(BJ)": ["doesn't stay", "doesn't stay", "doesn't stay"], "ωB97M-V": ["doesn't stay", "doesn't stay", "doesn't stay"]}}, "log10_of_the_precursor's_uptake_on_TiN(100)_over_that_on_Al₂O₃": {"without the inhibitor": {"r²SCAN+rVV10": [0.0, 0.0, 0.0], "rev-vdW-DF2": [0.0, 0.0, 0.0], "optB88-vdW": [0.0, 0.0, 0.0], "spread": [0.0, 0.0, 0.0]}}, "at_400_C": {"the inhibitor": "By r²SCAN+rVV10, on TiN(100) the inhibitor stays only if its by-product can't return, and on Al₂O₃ it doesn't stay. On TiN(100) the layer's form lasts only if the H that it loses is carried off. On TiN(100) H₂ removes a better-held molecule of the layer in about 10^0 s (C₄H₃S* + H₂ → thiophene + H*, +0.8 eV). What that leaves can differ from the calculated gap. On TiN(100) the full layer's free energy is about 1.0 eV a cell above that of the clean face, with its by-product at 0.1 Pa, so it may not fill. On TiN(100) no rate is given for the layer's loss by heat. By rev-vdW-DF2, on TiN(100) it doesn't stay. By optB88-vdW, on TiN(100) it reacts too slowly to stay.", "without the inhibitor": "By r²SCAN+rVV10, on TiN(100) the precursor binds by 6.6 eV and stays, and is assumed to be taken up at every collision, which is an upper limit, as any barrier on its way in is left out. On Al₂O₃ the precursor is taken up by reacting (O–H* + MoCl₅ → O–MoCl₄* + HCl), at about 10^4 s⁻¹. On Al₂O₃ part of that reaction's way has no calculated top, so the rate may be too high. Its calculated uptake is within tenfold on the two by all 3 methods. It's over 1 s⁻¹ on both by all 3 methods."}}, "run_times": {"about": "Measured hours of all the calculations that this pair draws on, most of which other records share. A card is a GPU.", "programs": ["dft", "dft", "PET-MAD-S 1.6.0", "simple-dftd3 1.7"], "r²SCAN+rVV10": {"core_hours": 1319.46}, "rev-vdW-DF2": {"core_hours": 154.94}, "optB88-vdW": {"core_hours": 157.36}, "HSE06-D3(BJ)": {"core_hours": 1.57, "card_hours": 0.08}, "ωB97M-V": {"core_hours": 0.35, "card_hours": 0.03}, "searches, and other runs": {"core_hours": 390.54, "card_hours": 0.18}}}